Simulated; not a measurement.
{"formula": "CaPb2Cl6", "space_group": "P4_2/mnm", "property": "spin–orbit splittings at the band edges", "method": {"name": "r²SCAN with spin–orbit coupling", "program": "dft", "known_error": "In our tests on 11 semiconductors with no atom heavier than tellurium, r²SCAN's split-off energies were typically 5% under the measured ones (in Carrier and Wei, arXiv:cond-mat/0403409), while its gaps are usually too narrow, and its spin splittings have had only one test against measurement (Sakano et al., arXiv:1205.3005)."}, "notes": ["The bands, and so the gap, were made self-consistent with spin–orbit coupling, with no atom moved.", "The crystal has an inversion, which with time reversal keeps every level twofold, so no band's spins are split.", "The remaining notes are on the crystal's structure and ground state.", "Without spin–orbit coupling, the gap in r²SCAN+rVV10 of a halide of Tl or Pb is typically about 10% too narrow.", "With spin–orbit coupling a gap in r²SCAN+rVV10 is usually too narrow, so it needn't be nearer the real one than the gap without."], "structure": {"cell": {"a": 6.584, "c": 12.983}, "sites": [["Ca", "2a", 0, 0, 0], ["Pb", "4e", 0, 0, 0.3336], ["Cl", "4f", 0.2934, 0.2934, 0], ["Cl", "8j", 0.3078, 0.3078, 0.3407]], "relaxed_in": "r²SCAN+rVV10", "starting_structure": "a calculated one from the Alexandria database"}, "values": {"r²SCAN_gap_without_the_coupling_eV": 4.14, "r²SCAN_gap_with_the_coupling_eV": 3.27, "valence_top_at": "Γ", "conduction_bottom_at": "R", "valence_spin_splitting_meV": 0, "valence_spin_splitting_coefficient_α_eV_Å": 0, "conduction_spin_splitting_meV": 0, "conduction_spin_splitting_coefficient_α_eV_Å": 0}, "ground_state": {"method": "r²SCAN+rVV10", "program": "dft", "energy_above_hull_meV_per_atom": 62, "magnetic_order": "none"}, "notes_on_the_results": {"notes": ["Without the coupling, the conduction edge at Γ has three levels within 185 meV. With it, the second pair of levels there lies 305 meV higher than the first, and the third 411 meV higher. The closest fit to one threefold level has a split-off energy of 332 meV. That doesn't count as a value, since without the coupling another level lies 802 meV higher, and the coupling here may be strong enough to mingle the two.", "Without the coupling, the valence edge isn't a threefold level that lies clear of the other bands, so it gets no split-off energy."]}, "run_times": {"this_property": ["r²SCAN single point, 2 runs (18 atoms): 13 s (16 k-points) and 22 s (64 k-points) on 4 vCPUs (Intel Xeon).", "r²SCAN single point with band energies (18 atoms, 16 k-points, bands at 30 k-points): 12 s on 16 vCPUs (Intel Xeon).", "r²SCAN single point with band energies (18 atoms, 16 k-points, bands at 3 k-points): 16 s on 4 vCPUs (Intel Xeon).", "r²SCAN+SOC single point with band energies (18 atoms, 16 k-points, with a search for the band edges over many further k-points): 26 s on 16 vCPUs (Intel Xeon).", "Together these used 14 vCPU-minutes."]}}